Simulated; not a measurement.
{"formula": "V3As2", "space_group": "P4/m", "property": "vacancy", "of": {"defect": "V vacancy", "site": ["V", "2e", 0, 0.5, 0], "charge": 0}, "method": {"name": "r²SCAN supercell, relaxed in a fixed cell", "program": "dft", "known_error": "In 25 pure metals the vacancy's energy was 0.3 eV from the measured one on average and up to 1.1 eV off; no alloy or metallic compound was checked, and of magnetic compounds only two oxides, whose O vacancies were 0.3 and 0.9 eV too high."}, "notes": ["It is in a ferrimagnetic supercell of 60 atoms that repeats every 9.5 Å.", "In the compound the chemical potential of V is at most its element's, and wherever it is lower, the vacancy costs less by as much.", "An element's sites are numbered in the order in which the structure lists them.", "The remaining notes are on the crystal's structure and ground state.", "r²SCAN can give a metal moments that are too large, or that the real one lacks, and can choose the wrong order.", "r²SCAN's large moments on V made several metals' volumes over 5% too large in our tests."], "values": {"formation_energy_with_its_atom_put_in_its_element_eV": 0.99, "the_same_with_no_atom_moved_eV": 1.18, "element_as": "bcc V (space group Im-3m)", "change_of_net_moment_muB": -2.6}, "structure": {"cell": {"a": 9.531, "c": 3.319}, "sites": [["V", "1a", 0, 0, 0], ["V", "1d", 0.5, 0.5, 0.5], ["V", "2e", 0, 0.5, 0], ["V", "4j", 0.3146, 0.3736, 0], ["V", "4k", 0.1022, 0.7893, 0.5], ["As", "4j", 0.0875, 0.2546, 0], ["As", "4k", 0.217, 0.548, 0.5]], "relaxed_in": "r²SCAN", "starting_structure": "a measured one from the Crystallography Open Database"}, "ground_state": {"method": "r²SCAN", "program": "dft", "energy_above_hull_meV_per_atom": 1, "magnetic_order": "ferrimagnetic"}, "notes_on_the_results": {"notes": ["Of the sites that DFT relaxed, the cheapest is V3.", "Relaxing moves the nearest atoms: 6 As by between 0.15 Å inwards and 0.01 Å outwards.", "A learned potential (PET-OMat) gave DFT its first guesses, and found no other low minimum by pushing the atoms around this vacancy. Also relaxed: V5, 0.47 eV higher (its largest move is As's 0.08 Å); V4, 0.69 eV higher (its largest move is As's 0.14 Å). That comparison is only on the relaxation's coarser k-points. Further sites were relaxed only with that potential, which puts V1 and V2 higher, though it can misrank them."]}, "run_times": {"this_property": ["The learned potential PET-OMat, relaxations of a supercell with a vacancy (59 atoms, 5 defect positions): 32 s on 16 vCPUs (AMD EPYC).", "r²SCAN relaxation in a fixed cell, 4 runs (3×3×3 k-mesh, spin-polarised): from 64 s (60 atoms, 4 steps) to 2.6 min (59 atoms, 5 steps) on 16 vCPUs (AMD EPYC), summing to 8.0 min.", "r²SCAN single point, 6 runs (spin-polarised): from 12 s (20 atoms, 81 k-points) to 4.2 min (59 atoms, 144 k-points) on 16 vCPUs (AMD EPYC), summing to 9.8 min.", "Together these used 4.9 vCPU-hours.", "Its runs, timed or not, include those on the perfect crystal, but not any shared ones behind its element's energy."]}}